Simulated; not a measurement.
{"formula": "AgBi2F12", "space_group": "P-1", "property": "shifts of the vibrations at Γ with pressure", "method": {"name": "harmonic modes at Γ, from force constants by displacements in r²SCAN+rVV10, in cells with 2% less and more volume, with the shape and atoms relaxed, in the same magnetic order", "program": "The DFT code, with our own scripts for the modes and their slopes", "known_error": "We haven't tested a magnet's slopes against measurement, but in 14 insulators without moments, half of 62 measured slopes, all under 10 cm⁻¹ per GPa, were met within 0.4."}, "notes": ["A Grüneisen parameter is −d ln ν/d ln V, and a slope is that times the frequency over the bulk modulus, both at zero pressure and 0 K.", "In our tests, two codes' Grüneisen parameters differed by up to 0.15 for lines above 170 cm⁻¹, and mostly by up to 0.4 for those from 90 to 150, and none under 90 was compared. For a line near 90 cm⁻¹ that pressure softens fast, they were −5.9 and −4.4.", "Polar modes are taken at their transverse frequencies.", "The cell's angles change too, so the axes' changes needn't add up to the volume's.", "The vibrations are calculated without spin–orbit coupling, which can shift them with such heavy atoms.", "The remaining notes are on the crystal's structure and ground state.", "Without a U, the gap in r²SCAN+rVV10 of a compound with moments on an open d shell can be several times too narrow.", "r²SCAN+rVV10 can choose the wrong magnetic order, or give one to a crystal that really has none."], "values": {"highest_mode_slope_cm-1_per_GPa": 3.3, "highest_mode_gruneisen_parameter": 0.13, "least_gruneisen_parameter_of_modes_from_50_cm-1": -0.1, "modes": [{"frequency_cm-1": 55, "symmetry": "Ag", "allowed_in": "Raman", "gruneisen_parameter": 1.2, "slope_cm-1_per_GPa": 2.8, "kinetic_energy_and_motion": "Bi 61%, F 39%"}, {"frequency_cm-1": 57, "symmetry": "Ag", "allowed_in": "Raman", "gruneisen_parameter": 2.0, "slope_cm-1_per_GPa": 4.8, "kinetic_energy_and_motion": "Bi 68%, F 32%"}, {"frequency_cm-1": 74, "symmetry": "Ag", "allowed_in": "Raman", "gruneisen_parameter": 2.4, "slope_cm-1_per_GPa": 7.7, "kinetic_energy_and_motion": "Bi 68%, F 32%"}, {"frequency_cm-1": 78, "symmetry": "Au", "allowed_in": "infrared", "gruneisen_parameter": 2.1, "slope_cm-1_per_GPa": 7.1, "kinetic_energy_and_motion": "F 70%, Ag 27%"}, {"frequency_cm-1": 85, "symmetry": "Au", "allowed_in": "infrared", "gruneisen_parameter": 1.4, "slope_cm-1_per_GPa": 5.1, "kinetic_energy_and_motion": "F 78%, Ag 20%"}, {"frequency_cm-1": 98, "symmetry": "Ag", "allowed_in": "Raman", "gruneisen_parameter": 1.5, "slope_cm-1_per_GPa": 6.4, "kinetic_energy_and_motion": "F 96%"}, {"frequency_cm-1": 103, "symmetry": "Au", "allowed_in": "infrared", "gruneisen_parameter": 0.8, "slope_cm-1_per_GPa": 3.4, "kinetic_energy_and_motion": "F 73%, Ag 26%"}, {"frequency_cm-1": 108, "symmetry": "Au", "allowed_in": "infrared", "gruneisen_parameter": 1.1, "slope_cm-1_per_GPa": 5.3, "kinetic_energy_and_motion": "F 75%, Ag 23%"}, {"frequency_cm-1": 108, "symmetry": "Ag", "allowed_in": "Raman", "gruneisen_parameter": 1.1, "slope_cm-1_per_GPa": 5.2, "kinetic_energy_and_motion": "F 96%"}, {"frequency_cm-1": 121, "symmetry": "Au", "allowed_in": "infrared", "gruneisen_parameter": -0.1, "slope_cm-1_per_GPa": -0.3, "kinetic_energy_and_motion": "F 68%, Ag 22%"}, {"frequency_cm-1": 136, "symmetry": "Au", "allowed_in": "infrared", "gruneisen_parameter": 1.1, "slope_cm-1_per_GPa": 6.4, "kinetic_energy_and_motion": "F 73%, Ag 25%"}, {"frequency_cm-1": 141, "symmetry": "Ag", "allowed_in": "Raman", "gruneisen_parameter": 0.7, "slope_cm-1_per_GPa": 4.3, "kinetic_energy_and_motion": "F 90%"}, {"frequency_cm-1": 152, "symmetry": "Ag", "allowed_in": "Raman", "gruneisen_parameter": 1.4, "slope_cm-1_per_GPa": 9.2, "kinetic_energy_and_motion": "F 98%"}, {"frequency_cm-1": 153, "symmetry": "Au", "allowed_in": "infrared", "gruneisen_parameter": 0.4, "slope_cm-1_per_GPa": 2.6, "kinetic_energy_and_motion": "F 72%, Bi 16%"}, {"frequency_cm-1": 160, "symmetry": "Ag", "allowed_in": "Raman", "gruneisen_parameter": 1.2, "slope_cm-1_per_GPa": 8.6, "kinetic_energy_and_motion": "F 95%"}, {"frequency_cm-1": 163, "symmetry": "Au", "allowed_in": "infrared", "gruneisen_parameter": 0.5, "slope_cm-1_per_GPa": 3.4, "kinetic_energy_and_motion": "F 76%, Ag 17%"}, {"frequency_cm-1": 168, "symmetry": "Ag", "allowed_in": "Raman", "gruneisen_parameter": 0.9, "slope_cm-1_per_GPa": 6.6, "kinetic_energy_and_motion": "F 92%"}, {"frequency_cm-1": 173, "symmetry": "Au", "allowed_in": "infrared", "gruneisen_parameter": 0.31, "slope_cm-1_per_GPa": 2.3, "kinetic_energy_and_motion": "F 70%, Bi 22%"}, {"frequency_cm-1": 184, "symmetry": "Au", "allowed_in": "infrared", "gruneisen_parameter": 0.27, "slope_cm-1_per_GPa": 2.2, "kinetic_energy_and_motion": "F 74%, Bi 21%"}, {"frequency_cm-1": 190, "symmetry": "Ag", "allowed_in": "Raman", "gruneisen_parameter": 0.68, "slope_cm-1_per_GPa": 5.5, "kinetic_energy_and_motion": "F 89%"}, {"frequency_cm-1": 198, "symmetry": "Au", "allowed_in": "infrared", "gruneisen_parameter": 0.57, "slope_cm-1_per_GPa": 4.8, "kinetic_energy_and_motion": "F 83%"}, {"frequency_cm-1": 213, "symmetry": "Au", "allowed_in": "infrared", "gruneisen_parameter": 0.96, "slope_cm-1_per_GPa": 8.8, "kinetic_energy_and_motion": "F 87%"}, {"frequency_cm-1": 219, "symmetry": "Ag", "allowed_in": "Raman", "gruneisen_parameter": 0.88, "slope_cm-1_per_GPa": 8.3, "kinetic_energy_and_motion": "F 94%"}, {"frequency_cm-1": 224, "symmetry": "Ag", "allowed_in": "Raman", "gruneisen_parameter": 0.76, "slope_cm-1_per_GPa": 7.3, "kinetic_energy_and_motion": "F 96%"}, {"frequency_cm-1": 233, "symmetry": "Au", "allowed_in": "infrared", "gruneisen_parameter": 1.17, "slope_cm-1_per_GPa": 11.7, "kinetic_energy_and_motion": "F 93%"}, {"frequency_cm-1": 244, "symmetry": "Ag", "allowed_in": "Raman", "gruneisen_parameter": 0.94, "slope_cm-1_per_GPa": 9.9, "kinetic_energy_and_motion": "F 98%"}, {"frequency_cm-1": 275, "symmetry": "Ag", "allowed_in": "Raman", "gruneisen_parameter": 0.44, "slope_cm-1_per_GPa": 5.2, "kinetic_energy_and_motion": "F 96%"}, {"frequency_cm-1": 297, "symmetry": "Ag", "allowed_in": "Raman", "gruneisen_parameter": 0.82, "slope_cm-1_per_GPa": 10.4, "kinetic_energy_and_motion": "F 93%"}, {"frequency_cm-1": 311, "symmetry": "Au", "allowed_in": "infrared", "gruneisen_parameter": 0.28, "slope_cm-1_per_GPa": 3.8, "kinetic_energy_and_motion": "F 77%, Ag 18%"}, {"frequency_cm-1": 335, "symmetry": "Au", "allowed_in": "infrared", "gruneisen_parameter": 0.87, "slope_cm-1_per_GPa": 12.6, "kinetic_energy_and_motion": "F 80%, Ag 17%"}, {"frequency_cm-1": 365, "symmetry": "Ag", "allowed_in": "Raman", "gruneisen_parameter": 0.14, "slope_cm-1_per_GPa": 2.2, "kinetic_energy_and_motion": "F 98%; stretches Bi–F"}, {"frequency_cm-1": 436, "symmetry": "Au", "allowed_in": "infrared", "gruneisen_parameter": 0.35, "slope_cm-1_per_GPa": 6.5, "kinetic_energy_and_motion": "F 94%; stretches Bi–F"}, {"frequency_cm-1": 473, "symmetry": "Ag", "allowed_in": "Raman", "gruneisen_parameter": 0.26, "slope_cm-1_per_GPa": 5.2, "kinetic_energy_and_motion": "F 98%; stretches Bi–F"}, {"frequency_cm-1": 477, "symmetry": "Au", "allowed_in": "infrared", "gruneisen_parameter": 0.3, "slope_cm-1_per_GPa": 6.2, "kinetic_energy_and_motion": "F 94%; stretches Bi–F"}, {"frequency_cm-1": 534, "symmetry": "Au", "allowed_in": "infrared", "gruneisen_parameter": 0.26, "slope_cm-1_per_GPa": 6.0, "kinetic_energy_and_motion": "F 96%; stretches Bi–F"}, {"frequency_cm-1": 538, "symmetry": "Ag", "allowed_in": "Raman", "gruneisen_parameter": 0.23, "slope_cm-1_per_GPa": 5.3, "kinetic_energy_and_motion": "F 97%; stretches Bi–F"}, {"frequency_cm-1": 573, "symmetry": "Au", "allowed_in": "infrared", "gruneisen_parameter": 0.03, "slope_cm-1_per_GPa": 0.8, "kinetic_energy_and_motion": "F 94%; stretches Bi–F"}, {"frequency_cm-1": 577, "symmetry": "Ag", "allowed_in": "Raman", "gruneisen_parameter": 0.01, "slope_cm-1_per_GPa": 0.2, "kinetic_energy_and_motion": "F 90%; stretches Bi–F"}, {"frequency_cm-1": 579, "symmetry": "Ag", "allowed_in": "Raman", "gruneisen_parameter": 0.1, "slope_cm-1_per_GPa": 2.5, "kinetic_energy_and_motion": "F 90%; stretches Bi–F"}, {"frequency_cm-1": 581, "symmetry": "Au", "allowed_in": "infrared", "gruneisen_parameter": 0.09, "slope_cm-1_per_GPa": 2.2, "kinetic_energy_and_motion": "F 89%; stretches Bi–F"}, {"frequency_cm-1": 592, "symmetry": "Au", "allowed_in": "infrared", "gruneisen_parameter": 0.15, "slope_cm-1_per_GPa": 3.9, "kinetic_energy_and_motion": "F 92%; stretches Bi–F"}, {"frequency_cm-1": 596, "symmetry": "Ag", "allowed_in": "Raman", "gruneisen_parameter": 0.13, "slope_cm-1_per_GPa": 3.3, "kinetic_energy_and_motion": "F 90%; stretches Bi–F"}], "bulk_modulus_GPa": 23, "percent_change_of_axes_for_1_percent_of_volume": {"a": 0.5, "b": 0.3, "c": 0.26}}, "structure": {"cell": {"a": 5.022, "b": 5.493, "c": 8.687, "alpha": 76.87, "beta": 89.71, "gamma": 66.81}, "sites": [["Ag", "1a", 0, 0, 0], ["Bi", "2i", 0.2293, 0.5283, 0.7188], ["F", "2i", 0.1854, 0.2384, 0.2785], ["F", "2i", 0.1668, 0.2657, 0.6167], ["F", "2i", 0.1946, 0.2806, 0.9344], ["F", "2i", 0.2959, 0.7486, 0.8712], ["F", "2i", 0.3133, 0.7605, 0.5342], ["F", "2i", 0.3457, 0.7027, 0.2207]], "relaxed_in": "r²SCAN+rVV10", "starting_structure": "a measured one from the Crystallography Open Database"}, "ground_state": {"method": "r²SCAN+rVV10", "program": "dft", "energy_above_hull_meV_per_atom": 0, "magnetic_order": "antiferromagnetic"}, "notes_on_the_results": {"notes": ["A separate calculation of its harmonic spectrum, by frozen waves, found no imaginary mode at its own wavevectors.", "The remaining notes are on the crystal's structure and ground state.", "Its volume ends 6% smaller than in the measured structure from which it began. The calculation leaves out thermal and zero-point expansion."]}, "run_times": {"this_property": ["r²SCAN+rVV10 relaxation in a fixed cell, 11 runs (30 atoms, 112 k-points, spin-polarised): from 50 s (2 steps) to 2.1 min (7 steps) on 16 vCPUs (AMD EPYC), summing to 15 min.", "r²SCAN+rVV10 finite-difference Γ-point phonons with their ground state, 4 runs (30 atoms, spin-polarised): from 16 min (60 k-points) to 96 min (240 k-points) on 16 vCPUs, summing to 4.0 h.", "Together these used 68 vCPU-hours."]}}